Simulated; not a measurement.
{"formula": "BiMg2VO6", "space_group": "Pnma", "property": "relaxed structure and ground state", "method": {"name": "r²SCAN+D3", "program": "dft", "in_general": "The crystal is relaxed with density functional theory in a plane-wave PAW code, using r²SCAN+D3, with spin. That is r²SCAN, a meta-GGA functional, with the D3(BJ) correction for dispersion forces. DFT starts from a learned potential's guess (PET-MAD or PET-OMat) where that lies near the starting structure, and from the starting structure too where the guess goes far. A few collinear magnetic orders are tried wherever a moment survives, and the relaxation keeps the starting symmetry unless such an order lowers it. All this is at 0 K, for perfectly ordered crystals, without zero-point energy, spin–orbit coupling or a Hubbard U. D3 adds an attraction between pairs of atoms, whose strength goes by their elements and their numbers of neighbours. It is used with Becke–Johnson damping and without its three-body term. D4 has one, but its pair terms differ too, since they depend on charges and have other fitted numbers. In the binding between layers, chains or molecules, that difference outweighed the triples in about half of 38 crystals that we compared. For some elements the pairs' strength can change abruptly with the number of neighbours, which put steps of up to 75 meV per atom in the energies of their measured crystals as we scaled the cells. Such steps turned up with Cr, Mn, Fe, Co, Ni, Ge, Mo, Tc, Ru, Pd, In, Sn, W, Re, Tl and Pb, though seldom with some of them.", "caveats": ["Spin–orbit coupling, which is left out, may narrow this gap. In our tests on 266 insulators with bismuth, pooled over methods from PBE and r²SCAN to hybrids and G₀W₀, it took 0.45 eV off the gap in the median, and up to 1.7."]}, "values": {"volume_Å3_per_atom": 13.01, "density_g_per_cm3": 5.16, "formation_energy_eV_per_atom": -2.501, "band_gap_eV": 3.7, "least_direct_gap_eV": 3.7, "magnetic_order": "none"}, "structure": {"cell": {"a": 12.149, "b": 5.434, "c": 7.881}, "sites": [["Bi", "4c", 0.0937, 0.25, 0.0126], ["Mg", "4c", 0.4066, 0.25, 0.1871], ["Mg", "4c", 0.4167, 0.25, 0.8014], ["V", "4c", 0.1982, 0.25, 0.4793], ["O", "4c", 0.2574, 0.25, 0.2862], ["O", "4c", 0.2945, 0.25, 0.6331], ["O", "8d", 0.0072, 0.503, 0.8298], ["O", "8d", 0.1165, 0.5088, 0.4932]], "relaxed_in": "r²SCAN+D3", "starting_structure": "a calculated one from the Materials Project", "before_relaxation": {"space_group": "Pnma", "cell": {"a": 12.492, "b": 5.525, "c": 8.015}, "sites": [["Bi", "4c", 0.0907, 0.25, 0.0127], ["Mg", "4c", 0.4052, 0.25, 0.1878], ["Mg", "4c", 0.4153, 0.25, 0.8012], ["V", "4c", 0.1984, 0.25, 0.4813], ["O", "4c", 0.2592, 0.25, 0.2892], ["O", "4c", 0.2935, 0.25, 0.6366], ["O", "8d", 0.0074, 0.5021, 0.8287], ["O", "8d", 0.1173, 0.5103, 0.4934]]}}, "notes_on_the_results": {"notes": ["Relaxed BiMg₂VO₆: space group Pnma, 40 atoms in the primitive cell, 13.01 Å³ per atom, 5.16 g/cm³", "Neighbours: Bi has 5 O (2 at 2.20, 2 at 2.25 and 1 at 2.93 Å) [2 more O at 3.18 Å]. Mg1 and Mg2 have 5 O at 1.97 to 2.04 Å [MgO₅ square pyramid]. V has 4 O (2 at 1.68 and 2 at 1.72 Å) [VO₄ tetrahedron]. O1 has 1 V at 1.68 Å, 1 Mg at 1.97 Å and 1 Bi at 2.93 Å. O2 has 1 V at 1.68 Å and 1 Mg at 1.99 Å. O3 has 2 Mg at 2.04 Å and 2 Bi at 2.20 and 2.25 Å. O4 has 1 V at 1.72 Å and 2 Mg at 2.03 and 2.04 Å. The shortest Mg–Mg distance is 3.04 Å, Bi–Mg 3.28 Å, Mg–V 3.36 Å, Bi–Bi 3.55 Å and Bi–V 3.72 Å.", "Formation energy: −2.501 eV per atom, from rhombohedral Bi (space group R-3m), hcp Mg (space group P6_3/mmc), bcc V (space group Im-3m) and O₂ molecules.", "Magnetism: no moments survive from a start with parallel spins.", "Band gap (r²SCAN+D3): 3.70 eV, direct, at a point near k = (0, 0, 0.44). The valence bands are as high at a point near k = (0.06, 0.14, 0.5), to within 0.01 eV. Spin–orbit coupling, which is left out, may narrow this gap. In our tests on 266 insulators with bismuth, pooled over methods from PBE and r²SCAN to hybrids and G₀W₀, it took 0.45 eV off the gap in the median, and up to 1.7. Here k is in the reciprocal axes of the conventional cell."]}, "run_times": {"this_calculation": ["The learned potential PET-OMat, first guess at the structure, which DFT may not use (40 atoms): 9 s on 4 vCPUs (AMD EPYC).", "r²SCAN+D3 single point, 2 runs (40 atoms): 14 s (105 k-points) and 29 s (24 k-points, spin-polarised) on 16 vCPUs.", "r²SCAN+D3 relaxation (40 atoms, 24 k-points, 7 steps): 23 s on 16 vCPUs (Intel Xeon).", "r²SCAN+D3 single point with band energies, 3 runs (40 atoms, 24 k-points): from 11 s (bands at 24 k-points) to 31 s (bands at 60 k-points) on 16 vCPUs (AMD EPYC), summing to 58 s.", "s-dftd3, D3 dispersion energies at several volumes (40 atoms): 1 s on 4 vCPUs (AMD EPYC).", "Together these used 34 vCPU-minutes."]}}